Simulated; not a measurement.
{"formula": "MgMoF5", "space_group": "C2/c", "property": "orbital make-up of the electronic states", "method": {"name": "r²SCAN+U (U = 2.7 eV on Mo), with Löwdin's projections of the states", "program": "our DFT code", "known_error": "In our tests on eleven compounds of Cr to Ni, VASP's U, which acts on other orbitals than our DFT code's, gave the d states 1 to 9 points more of the valence edge, in one made the lowest empty state another band's, and moved the d states' centre up by up to 0.4 eV and the anion's p down by up to 0.6 in the five where those were compared, while another choice of orbitals often changes a share by 10 to 60% of itself."}, "notes": ["Our DFT code projects the states on free atoms' orbitals, made orthogonal by Löwdin's method, and our own script averages over energy, so counts and shares are approximate.", "A shell's centre is the mean energy of the middle 80% of its filled states, over all its element's atoms, and its marks are the means around their 10% and 90% points. Its count includes its share of the bonds, so a formally empty shell has one too.", "What a shell has below the lowest energy that is counted, as in the 2s bands of N, O and F, is left out, so its count can be short.", "Energies are from the valence-band top, and states are counted down to −12 eV. A shell may have gaps between its marks, so its centre is a mean and needn't be a level. Weight in a distant band can pull a mark far out, and the centre too.", "The U lowers the filled states of the shell that it acts on and raises the empty ones, so these figures depend on its size.", "The shares of the highest filled and the lowest empty state are means over any states that are degenerate with them. Those within 0.3 eV can differ, since a flatter band nearby can outweigh that state.", "The rest of the states lies in shells that aren't named, such as most elements' outer s, or in no orbital, as between the atoms. Most metals' empty p shells aren't projected on, so their neighbours' counts and shares take in part of that weight.", "The remaining notes are on the crystal's structure and ground state.", "The gap in r²SCAN+U may be too narrow, but a U on Mo or W can also open a gap in a crystal that is really a metal.", "r²SCAN+U can choose the wrong magnetic order, or give one to a crystal that really has none."], "caution": "The crystal's structure or ground state is in some doubt; see the notes after the results.", "values": {"filled_shells": {"Mo 4d": {"electrons_per_atom": 3.8, "centre_eV": -2.62, "lower_mark_eV": -6.4, "upper_mark_eV": -0.1}, "F 2p": {"electrons_per_atom": 5.7, "centre_eV": -4.53, "lower_mark_eV": -6.4, "upper_mark_eV": -3.1}}, "shares_within_0.3_eV_of_the_valence_band_top_percent": {"Mo 4d": 65, "F 2p": 32, "the rest": 3}, "shares_within_0.3_eV_of_the_conduction_band_bottom_percent": {"Mo 4d": 85, "F 2p": 8, "the rest": 7}, "shares_of_the_highest_filled_state_percent": {"Mo 4d": 64, "F 2p": 34, "the rest": 2}, "shares_of_the_lowest_empty_state_percent": {"Mo 4d": 82, "F 2p": 6, "the rest": 12}}, "structure": {"cell": {"a": 8.637, "b": 6.405, "c": 7.533, "beta": 115.15}, "sites": [["Mg", "4e", 0, 0.4783, 0.25], ["Mo", "4a", 0, 0, 0], ["F", "4e", 0, 0.1427, 0.25], ["F", "8f", 0.0198, 0.3112, 0.9488], ["F", "8f", 0.243, 0.4543, 0.3557]], "relaxed_in": "r²SCAN+U (U = 2.7 eV on Mo)", "starting_structure": "a calculated one from the Alexandria database"}, "ground_state": {"method": "r²SCAN+U", "program": "our DFT code", "energy_above_hull_meV_per_atom": 69, "magnetic_order": "antiferromagnetic"}, "notes_on_the_results": {"notes": ["The remaining notes are on the crystal's structure and ground state.", "In rougher runs, whose k-points may differ, another magnetic order lies only 2.4 meV per Mo above the one that is given, and has a gap in r²SCAN+U that is about 0.3 eV narrower."]}, "run_times": {"this_property": ["Our DFT code, r²SCAN+U single point with density of states (14 atoms, 100 k-points, 968-point k-mesh for the density of states, spin-polarised): 70 s on 16 vCPUs (AMD EPYC)."]}}